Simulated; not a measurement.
{"material": "amorphous B₃₅Si₃₃Al₃₂ oxynitride with 38% N", "family": "silicate glasses and oxynitrides", "design": {"base": "Si", "second": "Al", "second_percent": 32, "third": "B", "third_percent": 35, "fourth": null, "fourth_percent": 0, "nitrogen": 38}, "nominal_atomic_percent": {"Al": 13.34, "B": 14.59, "N": 22.16, "O": 36.16, "Si": 13.75}, "method": "One cell of this glass, which learned potentials quenched from the melt and DFT then relaxed. One cell's values scatter about the glass's. Springs kept the hot anions from pairing. So fast a quench leaves more disorder than a real glass has, and the composition may really crystallise or unmix. VASP then calculated the cells in r²SCAN+rVV10 at one k-point, without spin. A cell counts as relaxed if no force is over 0.15 eV/Å. A learned potential proposes how the ions follow a strain or a field, and directions in which it slides are pinned. That can leave one cell's modulus a fifth too high. The moduli are Voigt's averages, an upper bound. Neighbours are counted within 1.32 times the cation's usual distance to its three nearest anions, and their means are over the cations. The mean bond length averages each kind of bond's median. The formation energy is from the elements' crystals and molecules, whose runs had their own cutoff and k-meshes, with no correction. The electrons' responses are plain r²SCAN's. The spectrum is of independent electrons on a finer mesh, with the empty bands raised by HSE06's shift. Tauc's line is fitted where α is 30,000 to 200,000 per cm, and no gap is given where it ends well below the cells' lowest transitions. The index is at 633 nm, from ε∞ in a finite field, with that spectrum's dispersion.", "check_against_measurements": {"summary": "Against measurements on dense films and bulk glasses of oxides and oxynitrides, this method's mean error, and its root-mean-square error in a change, were: density 1% low and 5% (45 cases); Young's modulus 18% low and 21% (29 cases); index 1% high and 3% (34 cases); dielectric constant κ 3% low and 37% (76 cases); Tauc gap 13% low and 23% (31 cases, and 1 with no value). Over amorphous materials of all sorts, they were 1% high and 2% for 50 bond lengths, and 1% high and 13% for 53 coordination numbers. No formation energy or thermal conductivity was compared.", "properties": {"density": {"bar": "met", "least_change_taken_as_resolved": "12%"}, "Young's modulus": {"bar": "missed, with an error in a change of 21% (23% among films), against a bar of 11% and 64% for predicting no change", "least_change_taken_as_resolved": "26%"}, "refractive index": {"bar": "missed, with an error in a change of 4.1% among films, against a bar of 3.5% and 19% for predicting no change", "least_change_taken_as_resolved": "7%"}, "dielectric constant κ": {"bar": "missed, with an error in a change of 37% (45% among films), against a bar of 15% and 90% for predicting no change", "least_change_taken_as_resolved": "57%"}, "Tauc gap": {"bar": "missed, with an error in a change of 23%, against a bar of 9% and 39% for predicting no change", "least_change_taken_as_resolved": "26%"}, "mean bond length": {"bar": "missed, with an error in a change of 2.7% among films, against a bar of 2% and 22% for predicting no change", "least_change_taken_as_resolved": "4%"}, "mean coordination number": {"bar": "missed, with an error in a change of 13% (15% among films), against a bar of 10% and 69% for predicting no change", "least_change_taken_as_resolved": "17%"}}}, "caution": "Some of these results are doubtful; see the notes after them.", "atoms_in_the_cell": {"Al": 14, "B": 15, "N": 23, "O": 37, "Si": 14}, "density_g_per_cm3": 2.666, "youngs_modulus_gpa": 115.269, "mean_coordination": 3.744, "mean_bond_length_angstrom": 1.671, "formation_energy_ev_per_atom": -2.104, "bulk_modulus_gpa": 76.949, "shear_modulus_gpa": 46.095, "failures": [], "structure_from_the_learned_potential": {"cubic_cell_side_angstrom": 10.461, "positions_angstrom": {"Al": [[0.343, 2.031, 7.949], [0.418, 1.496, 3.082], [1.291, 7.918, 4.382], [8.14, 6.666, 8.033], [4.336, 3.995, 0.745], [9.294, 5.672, 0.94], [10.424, 5.25, 7.364], [7.596, 3.699, 6.752], [4.547, 8.244, 10.16], [7.285, 9.525, 9.54], [2.636, 3.484, 4.401], [6.384, 2.502, 9.85], [1.311, 7.506, 7.787], [7.448, 7.612, 1.513]], "B": [[6.772, 9.919, 3.091], [9.794, 7.716, 6.085], [3.91, 1.358, 0.489], [4.842, 10.45, 4.572], [8.692, 0.823, 2.77], [2.665, 7.737, 1.851], [8.739, 2.438, 0.915], [2.498, 0.1, 3.723], [3.916, 1.59, 2.828], [5.156, 0.272, 8.639], [1.766, 1.279, 9.516], [0.402, 7.137, 1.935], [6.335, 5.018, 1.208], [5.091, 6.406, 8.022], [2.114, 5.632, 1.017]], "N": [[1.417, 7.909, 2.609], [9.379, 7.197, 2.178], [3.277, 8.761, 1.057], [4.537, 5.819, 6.732], [3.758, 0.697, 3.987], [1.768, 0.431, 2.576], [2.714, 4.639, 0.123], [2.472, 7.73, 6.119], [2.686, 0.813, 0.026], [3.128, 5.263, 4.353], [3.359, 2.946, 6.084], [7.478, 5.814, 1.291], [0.711, 6.023, 1.053], [9.981, 7.072, 7.354], [0.904, 2.933, 3.975], [9.402, 0.742, 3.981], [5.22, 4.877, 2.119], [6.739, 8.54, 2.92], [0.372, 0.987, 9.405], [4.116, 6.743, 9.075], [4.774, 7.077, 4.172], [3.111, 6.383, 1.8], [10.187, 7.18, 4.828]], "O": [[2.136, 2.132, 8.386], [8.739, 2.933, 5.493], [1.656, 5.787, 8.237], [7.559, 6.45, 4.292], [3.506, 2.859, 2.877], [7.679, 3.156, 8.594], [10.336, 1.274, 6.514], [4.606, 2.356, 10.336], [6.391, 0.628, 9.225], [5.942, 3.524, 6.524], [2.544, 0.201, 6.872], [2.002, 9.624, 4.643], [10.224, 3.67, 8.361], [4.65, 1.28, 7.859], [7.777, 0.509, 6.3], [4.625, 9.538, 8.901], [3.956, 4.097, 8.4], [6.42, 8.4, 0.154], [8.505, 5.129, 7.075], [9.298, 9.008, 6.073], [6.065, 4.209, 0.033], [9.292, 3.621, 0.373], [7.559, 2.03, 0.566], [7.612, 0.222, 2.293], [0.659, 9.528, 0.701], [6.089, 0.163, 4.067], [4.532, 9.598, 5.612], [1.002, 8.912, 8.708], [8.926, 5.655, 9.473], [0.505, 4.518, 5.93], [6.419, 6.443, 8.195], [6.745, 8.446, 5.632], [4.43, 0.971, 1.707], [9.457, 1.711, 1.869], [7.551, 8.717, 7.969], [8.948, 9.517, 9.937], [9.435, 4.843, 3.672]], "Si": [[4.164, 5.834, 3.034], [2.123, 10.031, 1.144], [3.719, 6.461, 5.431], [3.226, 1.667, 7.18], [8.901, 4.031, 9.265], [10.189, 3.85, 4.713], [9.067, 1.23, 5.544], [4.465, 4.09, 6.827], [3.069, 5.333, 9.08], [7.773, 9.332, 6.48], [9.098, 6.469, 3.738], [6.392, 7.602, 4.282], [2.973, 9.389, 5.999], [0.05, 9.791, 9.7]]}}, "structure_relaxed_by_dft": {"cubic_cell_side_angstrom": 10.478, "positions_angstrom": {"Al": [[0.339, 2.033, 7.967], [0.407, 1.528, 3.069], [1.282, 7.962, 4.387], [8.158, 6.673, 8.054], [4.355, 3.965, 0.803], [9.323, 5.698, 0.922], [10.454, 5.252, 7.403], [7.61, 3.707, 6.761], [4.559, 8.245, 10.188], [7.295, 9.541, 9.558], [2.659, 3.487, 4.383], [6.392, 2.507, 9.86], [1.32, 7.508, 7.804], [7.467, 7.635, 1.517]], "B": [[6.76, 9.95, 3.089], [9.803, 7.712, 6.101], [3.916, 1.335, 0.478], [4.819, 0.006, 4.575], [8.696, 0.834, 2.784], [2.69, 7.748, 1.863], [8.759, 2.436, 0.903], [2.478, 0.123, 3.731], [3.92, 1.583, 2.814], [5.152, 0.262, 8.656], [1.769, 1.272, 9.526], [0.43, 7.135, 1.947], [6.361, 5.035, 1.221], [5.099, 6.417, 8.032], [2.141, 5.63, 1.006]], "N": [[1.448, 7.908, 2.624], [9.42, 7.187, 2.188], [3.297, 8.778, 1.079], [4.524, 5.831, 6.739], [3.737, 0.722, 3.988], [1.75, 0.436, 2.577], [2.74, 4.618, 0.135], [2.463, 7.746, 6.131], [2.691, 0.8, 0.01], [3.156, 5.263, 4.345], [3.373, 2.95, 6.076], [7.496, 5.842, 1.295], [0.74, 6.041, 1.036], [9.999, 7.075, 7.372], [0.92, 2.947, 3.984], [9.408, 0.771, 3.989], [5.265, 4.873, 2.154], [6.748, 8.568, 2.916], [0.378, 0.979, 9.423], [4.139, 6.735, 9.105], [4.782, 7.101, 4.175], [3.165, 6.402, 1.766], [10.212, 7.194, 4.841]], "O": [[2.134, 2.141, 8.392], [8.761, 2.943, 5.514], [1.664, 5.79, 8.273], [7.578, 6.496, 4.307], [3.524, 2.868, 2.829], [7.687, 3.157, 8.6], [10.342, 1.269, 6.533], [4.626, 2.351, 10.379], [6.392, 0.625, 9.242], [5.958, 3.548, 6.514], [2.533, 0.215, 6.885], [1.989, 9.658, 4.658], [10.241, 3.669, 8.393], [4.642, 1.275, 7.878], [7.783, 0.515, 6.306], [4.628, 9.539, 8.92], [3.966, 4.093, 8.397], [6.431, 8.419, 0.159], [8.53, 5.124, 7.11], [9.279, 8.998, 6.071], [6.071, 4.203, 0.052], [9.29, 3.641, 0.373], [7.586, 2.016, 0.539], [7.609, 0.247, 2.309], [0.674, 9.518, 0.693], [6.064, 0.171, 4.06], [4.507, 9.63, 5.615], [1.001, 8.923, 8.713], [8.949, 5.674, 9.493], [0.52, 4.513, 5.973], [6.436, 6.456, 8.17], [6.723, 8.49, 5.64], [4.415, 0.932, 1.7], [9.477, 1.72, 1.864], [7.551, 8.743, 7.985], [8.963, 9.528, 9.952], [9.439, 4.851, 3.722]], "Si": [[4.19, 5.848, 3.031], [2.13, 10.042, 1.152], [3.724, 6.475, 5.428], [3.226, 1.682, 7.186], [8.906, 4.046, 9.274], [10.232, 3.865, 4.738], [9.075, 1.239, 5.555], [4.471, 4.099, 6.817], [3.092, 5.322, 9.109], [7.766, 9.354, 6.493], [9.12, 6.483, 3.753], [6.4, 7.639, 4.285], [2.956, 9.408, 6.018], [0.052, 9.8, 9.718]]}}, "notes_on_the_results": {"known_limit": "Over the 6 cells of amorphous B₃₅Si₃₃Al₃₂ oxynitride with 38% N, 7 of the 90 B atoms have only two neighbours. The learned potential's fast quench often leaves such atoms, so boron's coordination here, and the properties that depend on it, needn't be a real glass's."}, "run_times": ["melt and quench on the learned potential PET-MAD-S 1.6 (with VASP's single points, to correct its pressure), 6 runs (101 to 103 atoms): 6,675 to 7,029 s each on 4 vCPUs (AMD EPYC).", "r²SCAN+rVV10 relaxation in VASP, 6 runs (101 to 103 atoms): 167 to 376 s each on 16 vCPUs (AMD EPYC, Intel Xeon).", "r²SCAN response to a field in VASP, 4 runs (101 to 103 atoms): 424 to 945 s each on 16 vCPUs (AMD EPYC, Intel Xeon).", "r²SCAN+rVV10 force constants in VASP, 4 runs (101 to 103 atoms): 546 to 2,680 s each on 16 vCPUs (AMD EPYC).", "r²SCAN+rVV10 elastic constants in VASP, 6 runs (101 to 103 atoms): 547 to 802 s each on 16 vCPUs (AMD EPYC, Intel Xeon).", "HSE06 levels in VASP, 4 runs (101 to 103 atoms): 81 to 125 s each on 16 vCPUs (AMD EPYC).", "r²SCAN optical spectrum in VASP, 4 runs (101 to 103 atoms): 301 to 633 s each on 16 vCPUs (AMD EPYC, Intel Xeon)."]}